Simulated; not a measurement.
{"formula": "Cs2CaInSb2", "space_group": "Ibam", "property": "optical response and colour of a metal", "method": {"name": "r²SCAN+rVV10", "program": "dft", "known_error": "In our tests on 21 metals, its reflectance near 633 nm missed the measured one by 4 percentage points in the median, but by 19 to 28 in copper, TiN and AuAl₂, and in an earlier test by 38 in VN."}, "notes": ["The spectrum is that of independent particles, without local fields or spin–orbit coupling. The free electrons' damping isn't calculated, but taken as 0.1 eV. The transitions between bands are smeared by 0.1 eV, and their lifetimes, which would smooth peaks and dips, are left out.", "A reflectance is a flat surface's at normal incidence, and the colour is that of its mirror reflection in daylight. They and ε are means over polarisations. The film is free-standing and has that mean ε, and the sunlight is AM1.5G. The sphere is far smaller than the wavelength, and a value for a range is a mean over photon energy. The dip is the lowest clear local minimum from 390 to 750 nm, and its place is only rough.", "The lowest plasmon is taken as the first energy at which ε₁ rises through zero with an ε₂ under 2, or under 5 if that zero is sharp. The strongest peak of energy loss can lie far higher."], "values": {"unscreened_plasma_energy_of_free_electrons_eV": 1.87, "least_unscreened_plasma_energy_over_polarisations_eV": 0.43, "polarisation_of_plasmon_and_onset": "along c", "lowest_plasmon_eV": 0.76, "interband_onset_eV": 0.88, "width_of_clear_window_above_plasmon_eV": 0.12, "reflectance_percent": {"450 nm": 35, "550 nm": 31, "633 nm": 33, "650 nm": 32}, "permittivity_at_633_nm": {"ε1": 9.7, "ε2": 7.1}, "dip_in_reflectance": {"wavelength_nm": 520, "reflectance_percent": 29}, "interband_ε2": {"0.5 eV": 0.17, "0.75 eV": 0.45, "1 eV": 3.9, "1.25 eV": 9.0, "1.5 eV": 4.3, "2 eV": 7.7, "3 eV": 7.4, "5 eV": 4.0}, "colour_CIELAB": {"L*": 63, "a*": 4, "b*": -4, "C*": 5}, "sunlight_absorbed_by_an_opaque_piece_percent": 68, "daylight_through_a_10_nm_film_percent": 49, "width_of_hyperbolic_range_eV": 0.4, "absorption_of_a_small_sphere_in_water_um2_per_um3": {"400 to 700 nm": 11, "700 to 1350 nm": 4.9}, "mean_interband_ε2_from_800_to_2500_nm": 3.9}, "structure": {"cell": {"a": 7.305, "b": 17.469, "c": 7.57}, "sites": [["Cs", "8j", 0.2397, 0.3219, 0], ["Ca", "4a", 0, 0, 0.25], ["In", "4b", 0.5, 0, 0.25], ["Sb", "8j", 0.2453, 0.5962, 0]], "relaxed_in": "r²SCAN+rVV10", "starting_structure": "a calculated one from the Alexandria database"}, "ground_state": {"method": "r²SCAN+rVV10", "program": "dft", "energy_above_hull_meV_per_atom": 64, "magnetic_order": "none"}, "notes_on_the_results": {"notes": ["The free electrons' plasma energy is 1.87 eV (1.7 along a, 0.4 along b and 2.7 along c). The plasmon is given for light polarised along c, where the crystal conducts best. With the transitions between bands, the lowest plasmon lies at 0.76 eV, where that polarisation's ε₁ rises through zero and ε₂, with the free electrons' part, is 1.9. By axis, the lowest plasmons are: none under 8 eV (a zero at 0.48 eV is too damped) along a, none under 8 eV along b and 0.76 eV along c.", "Up to 8 eV, the mean ε₂ of the transitions between bands has local peaks of 9.1 at 1.2 eV, 8.6 at 2.1 eV and 13 at 3.4 eV. For light polarised along c, the ε₂ of the transitions between bands first reaches 1 at 0.88 eV. It stays under 1 from the plasmon up to 0.88 eV, which is a clear window of 0.12 eV.", "At 633 nm, depending on the polarisation, it reflects 29% along a, 32% along b and 37% along c, a contrast of 8 points.", "Between 0.5 and 5 eV, a small sphere of it in water absorbs with its most prominent peak at 0.69 eV, where its cross-section for each volume is 10 μm² per μm³ and ε is −3.1 + 2.4i for the polarisation that absorbs most. By 5 eV that cross-section has risen further, to 116. The sphere's plasmon needs ε₁ near −3.5 and a small ε₂.", "From 0.3 eV, the lowest energy that is looked at, to 0.70 eV the crystal is hyperbolic: ε₁ is negative for one polarisation and positive for another, and in both larger in size than ε₂. The loss matters least at 0.45 eV, where ε is −1.5 + 3.1i along a, 9.3 + 0.49i along b and −24 + 7.8i along c. Its upper end is set by the negative ε₁, and just beyond it ε is −2.1 + 2.2i along c."]}, "run_times": {"this_property": ["r²SCAN+rVV10 single point with independent-particle optics (12 atoms, 128 k-points, 208 bands, k·p interpolation between the k-points): 67 s on 16 vCPUs (Intel Xeon)."]}}